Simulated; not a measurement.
{"formula": "Nd2Ti2O7", "space_group": "P2_1", "property": "relaxed structure and ground state", "method": {"name": "LDA", "program": "our DFT code", "in_general": "The crystal is relaxed with density functional theory in our DFT code, a plane-wave PAW code, using LDA, the local density approximation, with spin. DFT starts from a learned potential's guess (PET-MAD or PET-OMat) where that lies near the starting structure, and from the starting structure too where the guess goes far. A few collinear magnetic orders are tried wherever a moment survives, and the relaxation keeps the starting symmetry unless such an order lowers it. All this is at 0 K, for perfectly ordered crystals, without zero-point energy, spin–orbit coupling, a Hubbard U or long-range dispersion forces.", "caveats": ["Holding 4f in the core can leave false steps in formation energy against La and Lu, which keep it in the valence. We haven't measured them in LDA. A frozen 4f shell overstates the lanthanides' contraction. In our r²SCAN tests against measured cells, insulators' volumes were typically 2% too large with Pr or Nd and 1 to 2% too small with Dy to Tm, against 0.5% too large with Y, La or Lu.", "Its PAW files were made for PBE, and in tests two programs' LDA formation energies typically differed by 0.01 eV per atom, and by 0.02 in oxides.", "Our PAW files hold the 4f electrons of Nd in the core, as those of a trivalent ion, so its 4f moments and levels are left out unless a method treats that shell by name."]}, "notes": ["Nd is calculated as trivalent, with its 4f electrons held in the core, so their moment and levels are left out. Its PAW file is pslibrary's, regenerated by Quantum ESPRESSO 7.5's atomic code with an added f projector that was set by agreement with VASP.", "Holding 4f in the core can leave false steps in formation energy against La and Lu, which keep it in the valence. We haven't measured them in LDA. A frozen 4f shell overstates the lanthanides' contraction. In our r²SCAN tests against measured cells, insulators' volumes were typically 2% too large with Pr or Nd and 1 to 2% too small with Dy to Tm, against 0.5% too large with Y, La or Lu."], "structure": {"cell": {"a": 7.583, "b": 5.402, "c": 12.883, "beta": 98.54}, "sites": [["Nd", "2a", 0.145, 0, 0.0718], ["Nd", "2a", 0.229, 0.5941, 0.4091], ["Nd", "2a", 0.2815, 0.106, 0.6208], ["Nd", "2a", 0.3507, 0.5702, 0.8826], ["Ti", "2a", 0.0312, 0.5912, 0.6185], ["Ti", "2a", 0.0736, 0.0698, 0.8201], ["Ti", "2a", 0.4152, 0.5623, 0.1742], ["Ti", "2a", 0.4721, 0.0931, 0.3791], ["O", "2a", 0.0234, 0.9073, 0.6829], ["O", "2a", 0.0421, 0.3285, 0.5181], ["O", "2a", 0.0787, 0.7997, 0.9067], ["O", "2a", 0.1182, 0.3925, 0.7278], ["O", "2a", 0.1304, 0.2868, 0.9295], ["O", "2a", 0.1747, 0.6616, 0.1973], ["O", "2a", 0.223, 0.0385, 0.3917], ["O", "2a", 0.2728, 0.6781, 0.5917], ["O", "2a", 0.327, -0.0001, 0.8063], ["O", "2a", 0.3736, 0.277, 0.1107], ["O", "2a", 0.4094, 0.7705, 0.0575], ["O", "2a", 0.4336, 0.4112, 0.3183], ["O", "2a", 0.4676, 0.3294, 0.5196], ["O", "2a", 0.4961, 0.3969, 0.7308]], "relaxed_in": "LDA", "starting_structure": "a measured one from the Crystallography Open Database", "before_relaxation": {"space_group": "P2_1", "cell": {"a": 7.675, "b": 5.464, "c": 13.002, "beta": 98.52}, "sites": [["Nd", "2a", 0.1452, 0, 0.075], ["Nd", "2a", 0.2282, 0.5898, 0.4069], ["Nd", "2a", 0.2805, 0.0981, 0.6186], ["Nd", "2a", 0.3513, 0.5608, 0.887], ["Ti", "2a", 0.0334, 0.5855, 0.6184], ["Ti", "2a", 0.0757, 0.0625, 0.8209], ["Ti", "2a", 0.4148, 0.5558, 0.1749], ["Ti", "2a", 0.4702, 0.0869, 0.3793], ["O", "2a", 0.0253, 0.9017, 0.6845], ["O", "2a", 0.0409, 0.3184, 0.5204], ["O", "2a", 0.0774, 0.7931, 0.906], ["O", "2a", 0.1133, 0.3896, 0.7285], ["O", "2a", 0.1269, 0.2816, 0.9298], ["O", "2a", 0.1746, 0.6526, 0.1954], ["O", "2a", 0.2248, 0.0368, 0.3923], ["O", "2a", 0.2725, 0.6719, 0.5911], ["O", "2a", 0.326, 0.0028, 0.8067], ["O", "2a", 0.3756, 0.2769, 0.1078], ["O", "2a", 0.4073, 0.7676, 0.0586], ["O", "2a", 0.4338, 0.4062, 0.3188], ["O", "2a", 0.4694, 0.3203, 0.519], ["O", "2a", 0.4999, 0.3955, 0.7305]]}}, "values": {"volume_Å3_per_atom": 11.86, "density_g_per_cm3": 6.31, "formation_energy_eV_per_atom": -3.648, "band_gap_eV": 2.89, "least_direct_gap_eV": 2.89, "magnetic_order_without_4f_moments": "none"}, "measured": ["Measured at 293 K: a = 7.675 Å, b = 5.464 Å, c = 13.002 Å and β = 98.52° (Ishizawa et al., Acta Crystallographica E, 2013; COD 2237725). The relaxed volume is 3.2% smaller. In the measured cell, the relaxed fractional coordinates put every atom within 0.07 Å of its measured place."], "notes_on_the_results": {"notes": ["Relaxed Nd₂Ti₂O₇: space group P2_1, 44 atoms in the primitive cell, 11.86 Å³ per atom, 6.31 g/cm³", "Neighbours: Nd1 has 7 O at 2.29 to 2.43 Å. Nd2 has 9 O at 2.30 to 2.72 Å [1 more O at 3.01 Å]. Nd3 has 9 O (8 at 2.34 to 2.54 and 1 at 2.94 Å) [3 more O at 3.11 to 3.19 Å]. Nd4 has 8 O at 2.36 to 2.64 Å [2 more O at 3.23 to 3.32 Å]. Ti1, Ti2 and Ti3 have 6 O at 1.75 to 2.23 Å [TiO₆ octahedron, uneven bonds, angles 79 to 103°]. Ti4 has 6 O (5 at 1.81 to 1.97 and 1 at 2.22 Å) [TiO₆ octahedron, uneven bonds, angles 78 to 104°]. O1, O8, O9 and O12 have 2 Ti at 1.89 to 2.01 Å (137 to 156° apart) and 2 Nd at 2.30 to 2.52 Å. O2 and O13 have 2 Ti (1 at 1.93 to 1.94 and 1 at 2.18 to 2.22 Å) and 3 Nd at 2.39 to 2.70 Å. O3, O5 and O11 have 1 Ti at 1.83 to 1.87 Å and 3 Nd at 2.37 to 2.48 Å. O4 and O14 have 2 Ti (1 at 1.81 to 1.82 and 1 at 2.17 to 2.23 Å) (146 to 147° apart) and 2 Nd at 2.52 to 2.64 Å. O6 has 2 Ti at 1.93 and 1.97 Å (146° apart) and 2 Nd at 2.43 and 2.72 Å. O7 has 2 Ti at 1.93 and 1.94 Å (161° apart) and 3 Nd (1 at 2.41, 1 at 2.94 and 1 at 3.01 Å). O10 has 1 Ti at 1.75 Å and 2 Nd at 2.29 and 2.36 Å. The shortest Nd–Ti distance is 3.21 Å, Ti–Ti 3.64 Å and Nd–Nd 3.77 Å.", "Formation energy: −3.648 eV per atom, from double hcp Nd (space group P6_3/mmc), ω-Ti (space group P6/mmm; LDA puts this form 24 meV per atom lower than hcp Ti) and O₂ molecules.", "Magnetism: no moments survive from a start with parallel spins. Nd's 4f moment is left out, since its 4f electrons are held in the core.", "Band gap (LDA): 2.89 eV, direct, at Γ."]}, "run_times": {"this_calculation": ["The learned potential PET-OMat, first guess at the structure, which DFT may not use (44 atoms): 14 s on 4 vCPUs (AMD EPYC).", "Our DFT code, LDA single point (44 atoms, 18 k-points, spin-polarised): 63 s on 4 vCPUs (AMD EPYC).", "Our DFT code, LDA single point (44 atoms, 80 k-points): 20 s on 16 vCPUs (AMD EPYC).", "Our DFT code, LDA relaxation (44 atoms, 18 k-points, 10 steps): 2.1 min on 16 vCPUs (Intel Xeon).", "Our DFT code, LDA single point with band energies (44 atoms, 18 k-points, bands at 72 k-points): 62 s on 16 vCPUs (AMD EPYC).", "Our DFT code, LDA single point with band energies (44 atoms, 18 k-points, bands at 5 k-points): 54 s on 4 vCPUs (AMD EPYC).", "Together these used 64 vCPU-minutes."]}}